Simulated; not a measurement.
{"material": "amorphous SiO₂/largely crystalline HfO₂ with an oxide layer of 50% Bi and 50% Zr", "family": "dipole layers between amorphous silica and largely crystalline hafnia", "design": {"dopant": "Bi", "codopant": "Zr", "share": 50}, "added_cations_1e14_per_cm2": {"Bi": 3.63, "Zr": 3.63}, "method": "Learned potentials made this structure. NEP89 quenched the two films, and PET-MAD relaxed them, and then, with every mass set to 25 u, melted the middle of the stack at 5000 K, held it at 3200 K for 4.5 ps, cooled it to 1400 K in 9 ps and then to 100 K, and relaxed it. r²SCAN at 500 eV (PAW, Γ point, dipole correction) then relaxed it for up to 12 steps, towards 0.12 eV/Å. Atoms tagged 0 stayed where the potentials put them, and those tagged 2 moved as one body. The undoped stacks' and crystalline oxides' values were calculated beforehand in the DFT code, with the same PAW files. A threshold shift is the vacuum step of a blank, which is the same stack with a layer of HfO₂, less this stack's.", "check_against_measurements": "This method missed its check: for six elements, differences between mean shifts were 0.32 V off, where 0.25 was allowed and predicting no change gives 0.44. That supports a large change's direction, and not its size. The other quantities are unchecked. No measured shift was compared for Bi. No measured shift was compared for Zr.", "limits": "There is no silicon channel, gate metal or fixed charge, and the layer was put at the interface by hand. The potentials have no explicit long-range electrostatics. PET-MAD's energies favour large dipoles more than r²SCAN's do, so it probably exaggerates differences between layers. The slab's free faces can set its gap. The melt's height is fixed by an assumed volume for each oxide, which the added thickness mostly repeats.", "note": "This is one small glass. Its step scatters from glass to glass by 0.6 to 1.2 V, depending on the layer, so only the mean of many is a prediction. A state's shares are as the DFT code divides it among the atoms, and another division would give other shares.", "zero_of_the_shifts": "The blank only adds HfO₂ to HfO₂, which should shift nothing, yet its vacuum step lies 0.26 ± 0.05 V from that of the stack with no layer, for an unknown cause. So the zero of these shifts is unsure by about that much, and those from the blank were mostly more negative than the measured ones.", "threshold_shift_of_all_cells_V": {"mean": -0.333, "standard_error": 0.068, "cells": 127, "mean_from_the_stack_with_no_layer": -0.069}, "r2SCAN": {"vacuum_step_hafnia_less_silica_eV": -0.103, "slab_gap_eV": 2.305, "highest_filled_state_shares": {"O": 0.95, "Si": 0.0, "Hf": 0.04, "Bi": 0.0, "Zr": 0.0}, "lowest_empty_state_shares": {"O": 0.4, "Si": 0.02, "Hf": 0.01, "Bi": 0.58, "Zr": 0.0}, "threshold_shift_V": -1.293, "largest_force_left_eV_per_angstrom": 0.054, "dopants": {"Bi": {"effective_coordination_number": 3.12, "oxygen_bond_angstrom": 2.146, "share_of_its_oxygens_on_Si": 0.46, "share_of_its_oxygens_on_Hf": 0.46}, "Zr": {"effective_coordination_number": 5.25, "oxygen_bond_angstrom": 2.086, "share_of_its_oxygens_on_Si": 0.43, "share_of_its_oxygens_on_Hf": 0.52}}, "Si_O_Si_bridges": 40, "oxygens_on_one_Si": 16, "O_O_bonds": 0}, "structure_from_the_learned_potentials": {"cell_angstrom": [10.5, 10.5, 29.0], "elements": "O O Si O Si O O O O O Si Si O O O O O O O Si O O Si O O O O O Si O O O O Si O Si O Si O O Si O O O Si O O O Si O Si Si Si Si Si O O O O O O O O O Si Si Si Si O Si O Si O O O Hf O O O O O O O Hf Hf O O O O O Hf Hf O O O O O O Hf Hf O O Hf O Hf O O Hf Hf O Hf Hf O O Hf O Hf O O Hf O O O O O O Hf O Hf O O Hf O O O Hf O Hf Hf O O Hf Hf O O O Bi Zr O O Zr Bi O Bi Bi O O O O O O O Zr Zr O O", "tags": "1110110010000111110001001100101010111010100110110100000000110000011111112122121211122221112122111121111112211221122212222121222211221112112221121111111111111111111111", "positions_angstrom": [[3.413, 3.344, 11.296], [10.172, 4.244, 9.169], [1.345, 0.664, 9.12], [2.556, 7.418, 8.522], [3.131, 1.742, 11.571], [9.655, 5.119, 17.922], [2.048, 0.667, 7.695], [3.734, 3.728, 5.762], [1.339, 9.621, 9.665], [0.396, 8.59, 7.478], [4.088, 7.032, 8.172], [5.14, 9.681, 6.643], [4.251, 5.845, 7.084], [6.788, 0.402, 13.21], [2.42, 1.506, 12.98], [6.094, 4.791, 12.145], [0.275, 7.334, 9.856], [0.797, 3.855, 11.46], [7.866, 5.01, 7.372], [4.957, 4.532, 6.446], [5.914, 10.472, 7.844], [8.145, 0.045, 9.279], [1.022, 4.642, 8.335], [4.654, 8.32, 7.382], [0.364, 0.098, 15.449], [6.349, 8.876, 9.984], [7.579, 8.41, 7.673], [7.849, 2.363, 8.112], [8.736, 4.828, 16.574], [9.134, 9.117, 5.601], [10.41, 7.732, 12.95], [1.551, 3.405, 7.423], [7.072, 4.231, 9.741], [1.189, 8.236, 8.826], [9.861, 2.096, 16.82], [9.841, 3.767, 10.688], [4.392, 9.816, 13.83], [7.139, 3.821, 8.192], [2.69, 5.728, 11.954], [9.204, 5.132, 5.23], [2.31, 4.508, 11.014], [6.347, 9.361, 5.567], [3.873, 10.435, 5.97], [2.167, 4.912, 9.441], [7.856, 0.383, 14.465], [7.524, 7.031, 5.486], [7.346, 6.654, 10.778], [2.957, 4.207, 14.284], [2.306, 0.413, 6.112], [4.538, 0.865, 11.639], [7.704, 5.474, 5.824], [7.001, 9.549, 8.668], [0.225, 5.644, 5.617], [2.143, 3.384, 5.882], [7.676, 8.526, 6.048], [5.615, 3.677, 7.663], [6.231, 4.824, 5.417], [2.024, 1.841, 5.378], [4.984, 6.686, 9.458], [10.364, 1.209, 8.748], [0.423, 7.21, 5.161], [0.58, 5.734, 7.211], [1.295, 9.807, 5.446], [1.266, 4.502, 5.052], [0.193, 8.676, 5.886], [5.885, 7.444, 10.585], [7.272, 5.011, 11.133], [8.824, 1.521, 9.147], [8.852, 4.736, 11.548], [10.26, 1.584, 15.342], [9.059, 2.34, 10.554], [5.175, 0.614, 13.17], [9.126, 6.915, 22.113], [0.916, 2.642, 14.83], [7.377, 9.667, 23.886], [5.63, 8.378, 23.507], [5.119, 5.43, 18.06], [2.131, 4.395, 21.923], [3.886, 5.656, 20.271], [3.881, 1.985, 23.945], [9.663, 4.948, 15.287], [8.558, 9.417, 14.407], [4.271, 2.946, 16.577], [9.133, 3.136, 23.511], [0.378, 0.551, 22.412], [5.635, 4.386, 21.926], [0.382, 1.985, 23.94], [6.168, 3.02, 18.474], [0.308, 0.35, 20.281], [3.771, 7.096, 14.143], [9.128, 8.379, 23.505], [9.214, 9.499, 19.799], [3.874, 9.669, 23.881], [7.378, 7.227, 23.933], [6.053, 7.989, 18.913], [3.856, 0.422, 20.259], [7.386, 5.199, 20.233], [5.576, 0.503, 18.227], [7.378, 5.796, 22.406], [10.416, 8.745, 14.835], [7.389, 10.453, 20.293], [0.481, 3.169, 20.097], [5.51, 4.389, 19.802], [2.337, 8.432, 17.72], [2.158, 9.602, 19.743], [3.876, 7.229, 23.932], [3.879, 4.424, 23.878], [2.14, 4.324, 19.654], [0.313, 1.766, 18.639], [0.374, 9.67, 23.877], [3.877, 5.798, 22.406], [5.817, 4.254, 16.614], [9.079, 0.148, 18.223], [7.383, 1.983, 23.948], [3.879, 0.551, 22.419], [0.38, 4.426, 23.874], [9.236, 4.364, 19.844], [5.632, 9.637, 21.928], [2.129, 6.917, 22.109], [5.633, 3.133, 23.513], [2.132, 1.665, 22.124], [4.692, 7.933, 16.715], [5.628, 6.911, 22.116], [8.845, 7.8, 18.722], [2.126, 9.641, 21.923], [9.131, 4.39, 21.923], [2.132, 3.137, 23.509], [5.632, 1.662, 22.131], [3.922, 7.091, 18.423], [2.035, 0.567, 18.419], [9.129, 1.665, 22.127], [7.38, 0.548, 22.42], [3.857, 3.124, 19.738], [3.8, 8.42, 19.914], [5.541, 5.023, 14.882], [2.128, 8.381, 23.502], [10.354, 7.601, 16.417], [5.528, 9.735, 19.801], [0.378, 5.8, 22.401], [7.383, 4.423, 23.881], [9.123, 9.64, 21.926], [3.771, 1.733, 18.196], [0.373, 6.983, 18.267], [0.379, 7.23, 23.928], [0.543, 8.376, 19.717], [7.23, 0.675, 15.93], [0.811, 4.614, 13.98], [4.467, 5.422, 13.328], [9.023, 1.54, 14.266], [8.787, 2.581, 19.107], [7.589, 1.583, 17.73], [3.159, 8.395, 12.68], [0.336, 5.689, 20.187], [7.293, 7.971, 17.197], [9.414, 8.129, 11.249], [7.478, 5.891, 16.719], [3.354, 0.592, 16.21], [1.938, 2.987, 18.08], [7.756, 3.488, 16.555], [1.916, 8.758, 14.522], [4.888, 1.96, 14.007], [2.173, 1.416, 10.267], [3.316, 9.116, 15.926], [3.126, 2.201, 14.866], [2.153, 5.898, 18.281], [5.111, 7.452, 11.966]]}, "structure_after_r2SCAN": {"cell_angstrom": [10.5, 10.5, 29.0], "elements": "O O Si O Si O O O O O Si Si O O O O O O O Si O O Si O O O O O Si O O O O Si O Si O Si O O Si O O O Si O O O Si O Si Si Si Si Si O O O O O O O O O Si Si Si Si O Si O Si O O O Hf O O O O O O O Hf Hf O O O O O Hf Hf O O O O O O Hf Hf O O Hf O Hf O O Hf Hf O Hf Hf O O Hf O Hf O O Hf O O O O O O Hf O Hf O O Hf O O O Hf O Hf Hf O O Hf Hf O O O Bi Zr O O Zr Bi O Bi Bi O O O O O O O Zr Zr O O", "tags": "1110110010000111110001001100101010111010100110110100000000110000011111112122121211122221112122111121111112211221122212222121222211221112112221121111111111111111111111", "positions_angstrom": [[3.355, 3.43, 11.24], [10.172, 4.24, 9.165], [1.306, 0.673, 9.096], [2.556, 7.418, 8.522], [3.037, 1.842, 11.512], [9.484, 5.421, 17.733], [2.048, 0.667, 7.695], [3.734, 3.728, 5.762], [1.33, 9.636, 9.652], [0.396, 8.59, 7.478], [4.088, 7.032, 8.172], [5.14, 9.681, 6.643], [4.251, 5.845, 7.084], [6.712, 0.678, 13.051], [2.318, 1.597, 12.91], [6.008, 4.883, 12.05], [0.252, 7.35, 9.838], [0.768, 3.974, 11.472], [7.866, 5.01, 7.372], [4.957, 4.532, 6.446], [5.914, 10.472, 7.844], [8.134, 0.05, 9.287], [1.022, 4.642, 8.335], [4.654, 8.32, 7.382], [0.254, 0.416, 15.294], [6.337, 8.892, 9.976], [7.579, 8.41, 7.673], [7.849, 2.363, 8.112], [8.564, 5.115, 16.39], [9.134, 9.117, 5.601], [10.376, 7.894, 12.876], [1.551, 3.405, 7.423], [7.091, 4.242, 9.729], [1.189, 8.236, 8.826], [9.749, 2.435, 16.626], [9.828, 3.79, 10.693], [4.388, 10.013, 13.764], [7.139, 3.821, 8.192], [2.639, 5.883, 11.84], [9.204, 5.132, 5.23], [2.272, 4.606, 10.988], [6.347, 9.361, 5.567], [3.873, 10.435, 5.97], [2.168, 4.952, 9.403], [7.785, 0.664, 14.293], [7.524, 7.031, 5.486], [7.353, 6.689, 10.752], [2.887, 4.454, 14.148], [2.306, 0.413, 6.112], [4.44, 0.974, 11.541], [7.704, 5.474, 5.824], [7.001, 9.549, 8.668], [0.225, 5.644, 5.617], [2.143, 3.384, 5.882], [7.676, 8.526, 6.048], [5.615, 3.677, 7.663], [6.231, 4.824, 5.417], [2.024, 1.841, 5.378], [4.992, 6.693, 9.453], [10.327, 1.183, 8.68], [0.423, 7.21, 5.161], [0.58, 5.734, 7.211], [1.295, 9.807, 5.446], [1.266, 4.502, 5.052], [0.193, 8.676, 5.886], [5.882, 7.46, 10.582], [7.25, 5.048, 11.113], [8.818, 1.524, 9.144], [8.814, 4.739, 11.544], [10.153, 1.904, 15.164], [9.094, 2.334, 10.547], [5.103, 0.832, 13.07], [8.932, 7.287, 21.921], [0.811, 2.956, 14.634], [7.182, 10.04, 23.694], [5.435, 8.751, 23.315], [4.948, 5.773, 17.882], [1.936, 4.767, 21.731], [3.707, 6.035, 20.077], [3.686, 2.357, 23.753], [9.481, 5.222, 15.092], [8.498, 9.701, 14.189], [4.11, 3.264, 16.431], [8.938, 3.508, 23.319], [0.184, 0.923, 22.22], [5.44, 4.759, 21.734], [0.188, 2.357, 23.748], [6.003, 3.364, 18.334], [0.115, 0.703, 20.086], [3.62, 7.313, 14.063], [8.933, 8.752, 23.313], [9.034, 9.842, 19.613], [3.679, 10.041, 23.689], [7.183, 7.599, 23.741], [5.91, 8.342, 18.786], [3.684, 0.804, 20.046], [7.201, 5.554, 20.042], [5.421, 0.846, 18.031], [7.184, 6.168, 22.215], [10.337, 9.055, 14.697], [7.212, 10.841, 20.083], [0.29, 3.531, 19.919], [5.332, 4.746, 19.628], [2.256, 8.802, 17.528], [1.98, 9.966, 19.564], [3.681, 7.601, 23.741], [3.684, 4.796, 23.686], [1.948, 4.684, 19.475], [0.136, 2.126, 18.462], [0.179, 10.042, 23.685], [3.682, 6.17, 22.215], [5.67, 4.555, 16.488], [8.902, 0.462, 18.022], [7.188, 2.355, 23.756], [3.684, 0.923, 22.227], [0.186, 4.798, 23.682], [9.034, 4.692, 19.662], [5.438, 10.01, 21.736], [1.934, 7.289, 21.917], [5.438, 3.505, 23.321], [1.937, 2.037, 21.932], [4.629, 8.254, 16.583], [5.434, 7.283, 21.924], [8.66, 8.125, 18.556], [1.931, 10.013, 21.731], [8.936, 4.762, 21.731], [1.937, 3.509, 23.317], [5.437, 2.034, 21.939], [3.75, 7.432, 18.291], [1.85, 0.923, 18.237], [8.934, 2.038, 21.935], [7.185, 0.92, 22.228], [3.664, 3.5, 19.571], [3.627, 8.794, 19.753], [5.488, 5.295, 14.729], [1.933, 8.753, 23.31], [10.221, 7.913, 16.252], [5.359, 10.093, 19.62], [0.183, 6.172, 22.209], [7.188, 4.796, 23.689], [8.928, 10.012, 21.734], [3.584, 2.079, 18.072], [0.153, 7.295, 18.127], [0.184, 7.602, 23.737], [0.378, 8.742, 19.495], [7.135, 0.935, 15.75], [0.753, 4.983, 13.916], [4.407, 5.672, 13.209], [8.927, 1.837, 14.079], [8.612, 2.911, 18.903], [7.402, 1.864, 17.574], [3.112, 8.654, 12.616], [0.12, 6.049, 19.993], [7.086, 8.272, 17.024], [9.386, 8.24, 11.174], [7.313, 6.184, 16.56], [3.224, 0.894, 16.079], [1.763, 3.35, 17.906], [7.592, 3.766, 16.38], [1.837, 9.085, 14.356], [4.767, 2.189, 13.864], [2.063, 1.501, 10.227], [3.235, 9.422, 15.802], [3.013, 2.467, 14.741], [1.97, 6.265, 18.115], [5.092, 7.536, 11.949]]}, "run_times": ["melt and quench of 2 cells with the learned potential PET-MAD, 64 runs (166 atoms): 2,964 to 5,564 s each on 4 vCPUs (AMD EPYC).", "r²SCAN relaxation, 128 runs (166 atoms): 110 to 725 s each on 16 vCPUs (AMD EPYC, Intel Xeon).", "HSE06 single point, 4 runs (166 atoms): 494 to 808 s each on 16 vCPUs (AMD EPYC, Intel Xeon)."]}